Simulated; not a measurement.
{"formula": "La3Mg2Ag3In", "space_group": "Amm2", "property": "orbital make-up of the electronic states", "method": {"name": "r²SCAN, with Löwdin's projections of the states", "program": "our DFT code", "known_error": "In our tests on 61 crystals, our DFT code and VASP agreed within 0.05 eV on a centre and 1 point on a share nine times in ten, but another choice of orbitals often changes a share by 10 to 60% of itself, and typically moves a centre by 0.1 eV, or by 0.3 for an early metal's d and 0.7 for a metal's p."}, "notes": ["Our DFT code projects the states on free atoms' orbitals, made orthogonal by Löwdin's method, and our own script averages over energy, so counts and shares are approximate.", "A shell's centre is the mean energy of the middle 80% of its filled states, over all its element's atoms, and its marks are the means around their 10% and 90% points. Its count includes its share of the bonds, so a formally empty shell has one too.", "Energies are from the Fermi level, and states are counted down to −12 eV, or −17 for La 5d, In 5s and In 5p. A shell may have gaps between its marks, so its centre is a mean and needn't be a level. Weight in a distant band can pull a mark far out, and the centre too.", "Densities of states are of both spins, and are converged to about 5%, except beside narrow peaks and in dips. Those at the Fermi level are averaged over about 0.1 eV, so beside a steep edge they take in its tail.", "The rest of the states lies in shells that aren't named, such as most elements' outer s, or in no orbital, as between the atoms. Most metals' empty p shells aren't projected on, so their neighbours' counts and shares take in part of that weight.", "The d shell of La is wide enough to take in part of the neighbours' states, so its weight in the filled states and at the Fermi level can be too high.", "The f shell of La is empty in the free atom, so its count is mixed in from other states, and its weight in the filled states and at the Fermi level depends much on the projection.", "These states are calculated without spin–orbit coupling, which would split In 5p."], "structure": {"cell": {"a": 4.492, "b": 13.354, "c": 7.819}, "sites": [["La", "2a", 0, 0, 0], ["La", "4d", 0, 0.2039, 0.3639], ["Mg", "4e", 0.5, 0.1173, 0.6906], ["Ag", "2a", 0, 0, 0.5851], ["Ag", "4e", 0.5, 0.1682, 0.0695], ["In", "2b", 0.5, 0, 0.3374]], "relaxed_in": "r²SCAN", "starting_structure": "a calculated one, made by putting other elements into a structure from the Materials Project or the Crystallography Open Database and relaxing it with the learned potential PET-OMat"}, "values": {"filled_shells": {"La 5d": {"electrons_per_atom": 2.4, "centre_eV": -1.63, "lower_mark_eV": -4.8, "upper_mark_eV": -0.2}, "La 4f": {"electrons_per_atom": 0.1, "centre_eV": -1.26, "lower_mark_eV": -5.1, "upper_mark_eV": -0.1}, "Ag 4d": {"electrons_per_atom": 9.7, "centre_eV": -5.23, "lower_mark_eV": -5.5, "upper_mark_eV": -5.0}, "In 5s": {"electrons_per_atom": 1.3, "centre_eV": -5.46, "lower_mark_eV": -6.9, "upper_mark_eV": -2.2}, "In 5p": {"electrons_per_atom": 2.7, "centre_eV": -1.73, "lower_mark_eV": -4.6, "upper_mark_eV": -0.2}}, "states_at_the_fermi_level_per_eV_per_atom": 0.9, "mean_states_per_eV_per_atom_in_ranges_from_the_fermi_level": {"−1.5 to 0 eV": 0.6, "−0.3 to 0 eV": 0.82, "0 to 0.3 eV": 0.85, "0 to 1.5 eV": 0.8}, "shares_at_the_fermi_level_percent": {"La 5d": 55, "In 5p": 13, "La 4f": 5, "Ag 4d": 2, "In 5s": 1, "the rest": 25}, "states_at_the_fermi_level_per_eV_per_atom_of_its_element": {"La 5d": 1.47, "La 4f": 0.15, "Ag 4d": 0.057, "In 5s": 0.046, "In 5p": 1.01}}, "ground_state": {"method": "r²SCAN", "program": "our DFT code", "energy_above_hull_meV_per_atom": 9, "magnetic_order": "none"}, "notes_on_the_results": {"notes": ["Within 1.5 eV of the Fermi level the density of states, per eV and atom and averaged over about 0.1 eV, is highest (1.12) at the upper end of that range. Within 1.5 eV of the Fermi level it is lowest (0.27) at −1.35 eV."]}, "run_times": {"this_property": ["Our DFT code, r²SCAN single point with density of states (9 atoms, 288 k-points, 1,500-point k-mesh for the density of states): 61 s on 16 vCPUs (AMD EPYC)."]}}